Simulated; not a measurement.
{"formula": "RbCr2HfO8", "space_group": "C2/m", "property": "electric field gradients and quadrupole couplings", "method": {"name": "r²SCAN+U (U = 1 eV on Cr)", "program": "dft", "known_error": "In our tests on 74 crystals, none a known magnet or with a U, 83 quadrupole couplings lay typically 10% from the measured ones, but small ones can be far off, and in four salts with nearly degenerate d orbitals Fe's Mössbauer splittings were mostly 1.6 to 3 times too large."}, "notes": ["The gradients are for atoms at rest. Vzz is the tensor's principal value of largest size. A coupling is the size of eQVzz/h, for the isotope's tabulated quadrupole moment Q (Stone, IAEA, INDC(NDS)-0833, 2021). A site's number counts its element's sites in the structure's order.", "Spin–orbit coupling is left out, which can move the gradients at and beside Hf. In our tests it moved some heavy elements' by next to nothing, and Bi's in Bi₂Se₃ by over half.", "The gradients are those of the magnetic state, whose order, uneven filling of the orbitals or slight distortion can give a site a gradient or an asymmetry that the structure's symmetry forbids. Where it makes a site's atoms differ, the largest is given. An NQR line leaves out the hyperfine field of that order, which would split it.", "The remaining notes are on the crystal's structure and ground state.", "r²SCAN+U can choose the wrong magnetic order, or give one to a crystal that really has none."], "caution": "Some of these results are doubtful; see the notes after them.", "structure": {"cell": {"a": 9.253, "b": 5.638, "c": 8.086, "beta": 93.91}, "sites": [["Rb", "2a", 0, 0, 0], ["Cr", "4i", 0.3631, 0, 0.7154], ["Hf", "2c", 0, 0, 0.5], ["O", "4i", 0.2129, 0, 0.587], ["O", "4i", 0.3215, 0, 0.904], ["O", "8j", 0.0409, 0.2539, 0.3241]], "relaxed_in": "r²SCAN+U (U = 1 eV on Cr)", "starting_structure": "a calculated one from the Alexandria database"}, "values": {"sites": {"Rb": {"Vzz_1e21_V_per_m2": -2.96, "asymmetry": 0.06, "Vzz_axis": "along c", "isotope": "87Rb", "quadrupole_coupling_size_MHz": 9.54, "highest_NQR_line_MHz": 4.77}, "Cr": {"Vzz_1e21_V_per_m2": 2.7, "asymmetry": 0.09, "isotope": "53Cr", "quadrupole_coupling_size_MHz": 9.78, "highest_NQR_line_MHz": 4.9}, "Hf": {"Vzz_1e21_V_per_m2": -5.01, "asymmetry": 0.18, "isotope": "177Hf", "quadrupole_coupling_size_MHz": 408, "highest_NQR_line_MHz": 87.2}, "O1": {"Vzz_1e21_V_per_m2": 3.99, "asymmetry": 0.5, "isotope": "17O", "quadrupole_coupling_size_MHz": 2.47, "highest_NQR_line_MHz": 0.709}, "O2": {"Vzz_1e21_V_per_m2": 2.1, "asymmetry": 0.69, "isotope": "17O", "quadrupole_coupling_size_MHz": 1.3, "highest_NQR_line_MHz": 0.361}, "O3": {"Vzz_1e21_V_per_m2": 4.2, "asymmetry": 0.62, "isotope": "17O", "quadrupole_coupling_size_MHz": 2.6, "highest_NQR_line_MHz": 0.733}}}, "ground_state": {"method": "r²SCAN+U", "program": "dft", "energy_above_hull_meV_per_atom": 67, "magnetic_order": "ferromagnetic", "kind_of_order_is_decided_in_this_method": false}, "notes_on_the_results": {"notes": ["At Cr, Hf, O1, O2 and O3, a coarser mesh of k-points may change the gradient by up to a quarter, or by 0.04 × 10²¹ V/m² where it is small.", "The remaining notes are on the crystal's structure and ground state.", "The magnetic order is undecided, since the lowest states are too close to rank with confidence.", "The electrons with a U may settle in several states, and this is the lowest that a search found in this cell.", "The ground state's Fermi level lies about 0.4 eV above a gap of about 2.1 eV, with 1 electron between them for every 12 atoms.", "The crystal comes out as a metal with its U, which suits insulators: a U favours moments, and an order of charges or orbitals that would open a gap can be missed."]}, "run_times": {"this_property": ["r²SCAN+U single point with electric field gradients, 2 runs (12 atoms, spin-polarised): 45 s (405 k-points) and 1.7 min (968 k-points) on 16 vCPUs (Intel Xeon)."]}}